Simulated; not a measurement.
{"formula": "Ba2Nd2Cu2Ti2O11", "space_group": "P4/mmm", "property": "surface energy and band edges", "of": {"face": "(1 0 1)", "termination": "half a plane of Nd, with CuO2 at 0.40 Å beneath it as cut"}, "method": {"name": "r²SCAN on a slab", "program": "our DFT code", "known_error": "Magnets with a gap are untested, and on ten faces of other crystals ionisation energies were on average 0.8 eV too low in r²SCAN and 0.4 eV off in HSE06, and up to 1.7 and 1.1 too low."}, "notes": ["The slab was started in the crystal's magnetic order, and no other was tried at the face.", "The moments are sizes, for each element's outermost atoms, however deep those lie. Each is within a sphere whose radius is about 0.4 of its atom's shortest bond, so a change in that bond at the face changes the value by that alone.", "The cut leaves half of one plane on each side, and a face that ends in a whole plane can have very different values.", "The cut breaks 12.6 Ba–O (2.79 to 3.11 Å), 12.6 Nd–O (2.48 to 2.76 Å), 3.1 Cu–O (1.96 Å) and 3.1 Ti–O (1.96 Å) bonds per nm², for the two new faces together.", "The slab's atoms weren't shaken in DFT, so any distortion that orders the orbitals at the face may have been missed. In our tests with a U on six faces whose ions have a choice of orbitals, shaking lowered two surface energies, by 12 and 23%.", "The band edges leave out the 4f levels of Nd, which may really lie in the gap and set the ionisation energy or the affinity.", "The slab is bare and stoichiometric. A learned potential (PET-OMat) chose its cut and starting positions, from which r²SCAN relaxed it, with its middle held. A reconstruction may have been missed.", "The remaining notes are on the crystal's structure and ground state.", "Nd is calculated as trivalent, with its 4f electrons held in the core, so their moment and levels are left out. Its PAW file is pslibrary's, regenerated with an added f projector that was set by agreement with VASP.", "r²SCAN can choose the wrong magnetic order, or give one to a crystal that really has none."], "caution": "Some of these results are doubtful; see the notes after them.", "values": {"surface_energy_J_per_m2": 1.19, "ionisation_energy_eV": 4.27, "electron_affinity_eV": 3.79, "gap_at_face_eV": 0.48, "tensile_surface_stress_averaged_over_directions_N_per_m": 1.5, "outer_atoms_move_out_from_slab_middle_A": {"Nd": -0.46}, "moment_within_spheres_of_topmost_atoms_μB": {"Cu": 0.53}, "their_moment_within_spheres_in_the_crystal_μB": {"Cu": 0.51}}, "structure": {"cell": {"a": 3.907, "c": 15.822}, "sites": [["Ba", "2g", 0, 0, 0.2665], ["Nd", "1a", 0, 0, 0], ["Nd", "1b", 0, 0, 0.5], ["Cu", "2h", 0.5, 0.5, 0.3929], ["Ti", "2h", 0.5, 0.5, 0.1265], ["O", "1c", 0.5, 0.5, 0], ["O", "2h", 0.5, 0.5, 0.243], ["O", "4i", 0, 0.5, 0.1134], ["O", "4i", 0, 0.5, 0.4032]], "relaxed_in": "r²SCAN", "starting_structure": "a measured one from the Crystallography Open Database", "slab": {"atoms": 190, "thickness_A": 19.0, "surface_cell": {"a": 7.81, "b": 16.76, "gamma": 76.5}}}, "ground_state": {"method": "r²SCAN", "program": "our DFT code", "energy_above_hull_meV_per_atom": 0, "magnetic_order_without_4f_moments": "antiferromagnetic"}, "notes_on_the_results": {"notes": ["Those differ slightly, which adds to the error of any difference between the runs, and can by itself fail a check.", "Relaxed in a learned potential, the crystal itself gains a little by distorting, which may have lowered this surface energy by up to 0.09 J/m².", "A calculation of the band edges in HSE06 failed.", "The surface stress isn't converged with thickness: a thinner slab gives 1.7 N/m.", "Another cut of this face, which the learned potential puts about as low or lower, wasn't calculated to the end or failed a check.", "The remaining notes are on the crystal's structure and ground state.", "Without a U, the gap in r²SCAN of a compound with moments on an open d shell can be several times too narrow."]}, "run_times": {"this_property": ["The learned potential PET-OMat, first guess at the structure, which DFT may not use (38 atoms): 8 s on 4 vCPUs (Intel Xeon).", "The learned potential PET-OMat, screening and relaxations of candidate slabs, 8 runs: from 8 s (at most 96 atoms) to 9.1 min (at most 200 atoms, 8 faces) on 16 vCPUs, summing to 24 min.", "Our DFT code, r²SCAN relaxation in a fixed cell, 6 runs (spin-polarised, cell with vacuum): from 2.8 min (114 atoms, 6 k-points, 7 steps) to 9.3 min (114 atoms, 21 k-points, 8 steps) on 16 vCPUs, summing to 34 min.", "Our DFT code, r²SCAN single point, 16 runs (spin-polarised): from 35 s (38 atoms, 108 k-points) to 62 min (190 atoms, 8 k-points, cell with vacuum) on 16 vCPUs, summing to 2.3 h.", "Our DFT code, r²SCAN single point, 2 runs (190 atoms, 28 k-points, spin-polarised, cell with vacuum): 58 to 60 min each on 32 vCPUs (Intel Xeon).", "Our DFT code, HSE06 single point with band energies (38 atoms, 16 k-points, bands at 3 k-points, spin-polarised): 7.2 min on 32 vCPUs (AMD EPYC).", "Our DFT code, r²SCAN single point with band energies (38 atoms, 16 k-points, bands at 1 k-point, spin-polarised): 34 s on 4 vCPUs (AMD EPYC).", "Our DFT code, r²SCAN single point with band energies, 2 runs (spin-polarised): 18 s (38 atoms, 36 k-points, bands at 1 k-point) and 25 min (190 atoms, 8 k-points, bands at 17 k-points, cell with vacuum) on 16 vCPUs.", "Our DFT code, HSE06 single point, unfinished (76 atoms, 8 k-points, spin-polarised, cell with vacuum): 5.0 h on 32 vCPUs (Intel Xeon).", "Our DFT code, r²SCAN single point (190 atoms, 8 k-points, spin-polarised, cell with vacuum): 46 min on 32 vCPUs (AMD EPYC).", "Our DFT code, r²SCAN single point, with its SCF unconverged, 2 runs (190 atoms, 28 k-points, spin-polarised, cell with vacuum): 4.4 to 7.9 h each on 32 vCPUs (Intel Xeon).", "Our DFT code, r²SCAN single point, out of memory (190 atoms, 28 k-points, spin-polarised, cell with vacuum): 3 s on 32 vCPUs (Intel Xeon).", "Our DFT code, HSE06 single point, with its SCF unconverged, 2 runs (114 atoms, 3 k-points, spin-polarised, cell with vacuum): 46 to 65 min each on 32 vCPUs (Intel Xeon).", "Together these used 761 vCPU-hours.", "These runs were for 6 cuts of its faces together."]}}